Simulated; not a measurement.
{"formula": "SrIrCu", "space_group": "Imma", "property": "orbital make-up of the electronic states", "method": {"name": "r²SCAN, with Löwdin's projections of the states", "program": "our DFT code", "known_error": "In our tests on 61 crystals, our DFT code and VASP agreed within 0.05 eV on a centre and 1 point on a share nine times in ten, but another choice of orbitals often changes a share by 10 to 60% of itself, and typically moves a centre by 0.1 eV, or by 0.3 for an early metal's d and 0.7 for a metal's p."}, "notes": ["Our DFT code projects the states on free atoms' orbitals, made orthogonal by Löwdin's method, and our own script averages over energy, so counts and shares are approximate.", "A shell's centre is the mean energy of the middle 80% of its filled states, over all its element's atoms, and its marks are the means around their 10% and 90% points. Its count includes its share of the bonds, so a formally empty shell has one too.", "Energies are from the Fermi level, and states are counted down to −12 eV. A shell may have gaps between its marks, so its centre is a mean and needn't be a level. Weight in a distant band can pull a mark far out, and the centre too.", "Densities of states are of both spins, and are converged to about 5%, except beside narrow peaks and in dips. Those at the Fermi level are averaged over about 0.1 eV, so beside a steep edge they take in its tail.", "The rest of the states lies in shells that aren't named, such as most elements' outer s, or in no orbital, as between the atoms. Most metals' empty p shells aren't projected on, so their neighbours' counts and shares take in part of that weight.", "The empty d shell of Sr is projected on for the shares, and not for the counts.", "The d shell of Sr is wide enough to take in part of the neighbours' states, so its weight at the Fermi level can be too high.", "These states are calculated without spin–orbit coupling, which would split Ir 5d.", "The remaining notes are on the crystal's structure and ground state.", "The magnetic orders were compared without spin–orbit coupling, which is strong on Ir, and can change which is lowest."], "caution": "The crystal's structure or ground state is in some doubt; see the notes after the results.", "values": {"filled_shells": {"Ir 5d": {"electrons_per_atom": 8.4, "centre_eV": -2.53, "lower_mark_eV": -4.4, "upper_mark_eV": -1.0}, "Cu 3d": {"electrons_per_atom": 9.8, "centre_eV": -3.11, "lower_mark_eV": -3.9, "upper_mark_eV": -1.9}}, "states_at_the_fermi_level_per_eV_per_atom": 0.56, "mean_states_per_eV_per_atom_in_ranges_from_the_fermi_level": {"−1.5 to 0 eV": 0.59, "−0.3 to 0 eV": 0.48, "0 to 0.3 eV": 0.65, "0 to 1.5 eV": 0.52}, "shares_at_the_fermi_level_percent": {"Ir 5d": 47, "Sr 4d": 21, "Cu 3d": 7, "the rest": 25}, "states_at_the_fermi_level_per_eV_per_atom_of_its_element": {"Sr 4d": 0.35, "Ir 5d": 0.79, "Cu 3d": 0.12}}, "structure": {"cell": {"a": 5.354, "b": 5.456, "c": 7.651}, "sites": [["Sr", "4e", 0, 0.25, 0.6193], ["Ir", "4c", 0.25, 0.25, 0.25], ["Cu", "4a", 0, 0, 0]], "relaxed_in": "r²SCAN", "starting_structure": "a calculated one from the Alexandria database"}, "ground_state": {"method": "r²SCAN", "program": "our DFT code", "energy_above_hull_meV_per_atom": 54, "magnetic_order": "ferromagnetic"}, "notes_on_the_results": {"notes": ["Within 1.5 eV of the Fermi level the density of states, per eV and atom and averaged over about 0.1 eV, is highest (1.70) at the lower end of that range. Within 1.5 eV of the Fermi level it is lowest (0.37) at −0.60 eV.", "The remaining notes are on the crystal's structure and ground state.", "DFT often gives a metal weak moments that the real one lacks, so this one's may not be real."]}, "run_times": {"this_property": ["Our DFT code, r²SCAN single point with density of states, 2 runs (6 atoms, 8×8×8 k-mesh, 15×15×15 k-mesh for the density of states, spin-polarised): 40 to 48 s each on 16 vCPUs (AMD EPYC).", "Of these, the runs added for the analysis of the shells (methods run: r²SCAN) used 13 vCPU-minutes.", "Of these, the runs added for the analysis of the Fermi level (methods run: r²SCAN) used 11 vCPU-minutes.", "A calculation may also rest on runs that weren't added for it."]}}